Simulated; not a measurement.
{"formula": "Na6HgCl8", "space_group": "Fm-3m", "property": "orbital make-up of the electronic states", "method": {"name": "r²SCAN, with Löwdin's projections of the states", "program": "our DFT code", "known_error": "In our tests on 61 crystals, our DFT code and VASP agreed within 0.05 eV on a centre and 1 point on a share nine times in ten, but another choice of orbitals often changes a share by 10 to 60% of itself, and typically moves a centre by 0.1 eV, or by 0.3 for an early metal's d and 0.7 for a metal's p."}, "notes": ["Our DFT code projects the states on free atoms' orbitals, made orthogonal by Löwdin's method, and our own script averages over energy, so counts and shares are approximate.", "A shell's centre is the mean energy of the middle 80% of its filled states, over all its element's atoms, and its marks are the means around their 10% and 90% points. Its count includes its share of the bonds, so a formally empty shell has one too.", "Energies are from the valence-band top, and states are counted down to −17 eV. A shell may have gaps between its marks, so its centre is a mean and needn't be a level. Weight in a distant band can pull a mark far out, and the centre too.", "The shares of the highest filled and the lowest empty state are means over any states that are degenerate with them. Those within 0.3 eV can differ, since a flatter band nearby can outweigh that state.", "These states are calculated without spin–orbit coupling, which would split Hg 5d.", "The remaining notes are on the crystal's structure and ground state.", "The gap of a halide in r²SCAN is typically 25 to 35% too narrow, by our tests."], "caution": "Some of these results are doubtful; see the notes after them.", "values": {"filled_shells": {"Hg 5d": {"electrons_per_atom": 10.0, "centre_eV": -4.99, "lower_mark_eV": -5.2, "upper_mark_eV": -3.3}, "Cl 3p": {"electrons_per_atom": 5.7, "centre_eV": -1.43, "lower_mark_eV": -2.5, "upper_mark_eV": -0.6}}, "shares_within_0.3_eV_of_the_valence_band_top_percent": {"Cl 3p": 86, "Hg 5d": 13, "the rest": 1}, "shares_within_0.3_eV_of_the_conduction_band_bottom_percent": {"Cl 3p": 32, "the rest": 68}, "shares_of_the_highest_filled_state_percent": {"Cl 3p": 87, "Hg 5d": 13}, "shares_of_the_lowest_empty_state_percent": {"Cl 3p": 29, "the rest": 71}}, "structure": {"cell": {"a": 11.231}, "sites": [["Na", "24d", 0, 0.25, 0.25], ["Hg", "4a", 0, 0, 0], ["Cl", "8c", 0.25, 0.25, 0.25], ["Cl", "24e", 0.24, 0, 0]], "relaxed_in": "r²SCAN", "starting_structure": "a calculated one, made by putting other elements into a structure from the Materials Project or the Crystallography Open Database and relaxing it with the learned potential PET-OMat"}, "ground_state": {"method": "r²SCAN", "program": "our DFT code", "energy_above_hull_meV_per_atom": 3, "magnetic_order": "none"}, "notes_on_the_results": {"notes": ["The rest of the states lies in shells that aren't named, such as most elements' outer s, or in no orbital, as between the atoms. At the conduction-band bottom it is so large that the named shells are a poor description. Most metals' empty p shells aren't projected on, so their neighbours' counts and shares take in part of that weight."]}, "run_times": {"this_property": ["Our DFT code, r²SCAN single point with density of states (15 atoms, 4×4×4 k-mesh, 9×9×9 k-mesh for the density of states): 7 s on 16 vCPUs (Intel Xeon)."]}}